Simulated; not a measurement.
{"series": "A film of a wurtzite-type crystal (0001), 8 cation planes thick, at the polar bulk's lattice, between Pd(001) electrodes", "what_changes": "the film", "about": "These values are gathered from the members' own records, and the series may have further members that aren't given here. A pair of members is compared in the methods that have both. The methods disagree on it if two put it in opposite orders, each by more than any stated margin, and it's otherwise too close to tell if one is within that margin. Signs are counted likewise. A percentage is null where the mean size is within the margin. Agreement between methods doesn't show that they're right.", "quantities": [{"quantity": "the electron barrier at the top electrode, with the polarisation pointing towards it, with HSE06's band edges, in eV", "methods_and_checks": ["Each is a shorted, periodic stack at 0 K, relaxed in r²SCAN+rVV10 in VASP from one domain, with interfaces that the learned potential PET-MAD proposed. The other methods are single points on that structure. The electrodes are strained onto the film, by amounts and in cells that can differ between members. An alloy is one ordered arrangement. A stack with an electrode of pure Fe, Co or Ni has collinear spin, and any other has no spin, even if it's magnetic. A barrier is the distance from the Fermi level to the film's band edge, extrapolated to its outermost cations along the straight line of the electrostatic potential at its middle's atoms, whose slope is the field. In a polar (001) fluorite that line is fitted with a tail from each face, which falls to 31% a plane, so its field is the one that the middle would have without the faces' distortions. The values with HSE06's edges are r²SCAN+rVV10's, moved by HSE06's shift of the edge in the film's bulk, so for one bulk their changes are r²SCAN+rVV10's own. These ideal interfaces miss our marks against measured ones, which are rough, oxidised and full of defects. Our 52 barriers with HSE06's edges are a mean of 0.6 eV (28%) off, counting three that we couldn't calculate as wholly wrong, and their changes between electrodes 0.47 eV (94%), with 71% of signs right. In GaN the Fermi level always came out too near the valence band, by up to 1.2 eV. In our own tests, HSE06 in the whole stack differed from its edges alone by a mean of 0.15 eV, and by up to 0.7 (25%). An electrode twice as thick moved two stacks' barriers by up to 0.07 eV (3%), and Quantum ESPRESSO matched VASP's PBEsol barriers to a mean of 0.01 eV (under 1%). Faces of nearly the same energy can have very different barriers, and the search can miss a lower one. Between HfO₂, Hf₀.₅Zr₀.₅O₂ and ZrO₂ on one electrode, beyond the usual shift between those films, 30% of the barriers differed by over 0.25 eV (14% of their mean), and the worst by 2.5 eV, which can reverse the change on switching. So such a difference may come from the face that was found, and not from the film or electrode."], "members": [{"member": "AlN", "note": "Its cell has 58 Å², with an electrode strained by up to 3%.", "HSE06's edges on r²SCAN+rVV10's line-up": 3.25}, {"member": "Al₀.₆₇Sc₀.₃₃N", "note": "Its cell has 83 Å², with an electrode strained by up to 7%. It has doubts on a distorted electrode.", "HSE06's edges on r²SCAN+rVV10's line-up": 1.8}]}, {"quantity": "the electron barrier at the top electrode, with the polarisation pointing towards it, in eV", "methods_and_checks": ["Each is a shorted, periodic stack at 0 K, relaxed in r²SCAN+rVV10 in VASP from one domain, with interfaces that the learned potential PET-MAD proposed. The other methods are single points on that structure. The electrodes are strained onto the film, by amounts and in cells that can differ between members. An alloy is one ordered arrangement. A stack with an electrode of pure Fe, Co or Ni has collinear spin, and any other has no spin, even if it's magnetic. A barrier is the distance from the Fermi level to the film's band edge, extrapolated to its outermost cations along the straight line of the electrostatic potential at its middle's atoms, whose slope is the field. In a polar (001) fluorite that line is fitted with a tail from each face, which falls to 31% a plane, so its field is the one that the middle would have without the faces' distortions. These ideal interfaces miss our marks against measured ones, which are rough, oxidised and full of defects. Our 52 barriers with HSE06's edges are a mean of 0.6 eV (28%) off, counting three that we couldn't calculate as wholly wrong, and their changes between electrodes 0.47 eV (94%), with 71% of signs right. In GaN the Fermi level always came out too near the valence band, by up to 1.2 eV. In our own tests, HSE06 in the whole stack differed from its edges alone by a mean of 0.15 eV, and by up to 0.7 (25%). An electrode twice as thick moved two stacks' barriers by up to 0.07 eV (3%), and Quantum ESPRESSO matched VASP's PBEsol barriers to a mean of 0.01 eV (under 1%). Faces of nearly the same energy can have very different barriers, and the search can miss a lower one. Between HfO₂, Hf₀.₅Zr₀.₅O₂ and ZrO₂ on one electrode, beyond the usual shift between those films, 30% of the barriers differed by over 0.25 eV (14% of their mean), and the worst by 2.5 eV, which can reverse the change on switching. So such a difference may come from the face that was found, and not from the film or electrode."], "members": [{"member": "AlN", "note": "Its cell has 58 Å², with an electrode strained by up to 3%.", "r²SCAN+rVV10": 3.15, "PBEsol": 2.65, "LDA": 2.75, "RPBE": 2.72, "TASK": 4.01}, {"member": "Al₀.₆₇Sc₀.₃₃N", "note": "Its cell has 83 Å², with an electrode strained by up to 7%. It has doubts on a distorted electrode.", "r²SCAN+rVV10": 1.47, "PBEsol": 1.19, "LDA": 1.15, "RPBE": 1.28, "TASK": 1.89}], "agreement": {"margin": 0.05, "all methods": {"on_each_member's_sign": {"agree": 2, "disagree": 0}, "on_each_pair's_order": {"agree": 1, "disagree": 0}}, "PBEsol against r²SCAN+rVV10": {"on_each_member's_sign": {"agree": 2, "disagree": 0}, "on_each_pair's_order": {"agree": 1, "disagree": 0}, "mean_difference": -0.39, "mean_absolute_difference_as_percent_of_the_mean_size": 16.9, "mean_absolute_difference_in_changes_between_members_as_percent_of_their_mean_size": 13.1}, "LDA against r²SCAN+rVV10": {"on_each_member's_sign": {"agree": 2, "disagree": 0}, "on_each_pair's_order": {"agree": 1, "disagree": 0}, "mean_difference": -0.36, "mean_absolute_difference_as_percent_of_the_mean_size": 15.6, "mean_absolute_difference_in_changes_between_members_as_percent_of_their_mean_size": 4.8}, "RPBE against r²SCAN+rVV10": {"on_each_member's_sign": {"agree": 2, "disagree": 0}, "on_each_pair's_order": {"agree": 1, "disagree": 0}, "mean_difference": -0.31, "mean_absolute_difference_as_percent_of_the_mean_size": 13.4, "mean_absolute_difference_in_changes_between_members_as_percent_of_their_mean_size": 14.3}, "TASK against r²SCAN+rVV10": {"on_each_member's_sign": {"agree": 2, "disagree": 0}, "on_each_pair's_order": {"agree": 1, "disagree": 0}, "mean_difference": 0.64, "mean_absolute_difference_as_percent_of_the_mean_size": 27.7, "mean_absolute_difference_in_changes_between_members_as_percent_of_their_mean_size": 26.2}}}, {"quantity": "the electron barrier at the top electrode, with the polarisation pointing away from it, with HSE06's band edges, in eV", "methods_and_checks": ["Each is a shorted, periodic stack at 0 K, relaxed in r²SCAN+rVV10 in VASP from one domain, with interfaces that the learned potential PET-MAD proposed. The other methods are single points on that structure. The electrodes are strained onto the film, by amounts and in cells that can differ between members. An alloy is one ordered arrangement. A stack with an electrode of pure Fe, Co or Ni has collinear spin, and any other has no spin, even if it's magnetic. A barrier is the distance from the Fermi level to the film's band edge, extrapolated to its outermost cations along the straight line of the electrostatic potential at its middle's atoms, whose slope is the field. In a polar (001) fluorite that line is fitted with a tail from each face, which falls to 31% a plane, so its field is the one that the middle would have without the faces' distortions. The values with HSE06's edges are r²SCAN+rVV10's, moved by HSE06's shift of the edge in the film's bulk, so for one bulk their changes are r²SCAN+rVV10's own. These ideal interfaces miss our marks against measured ones, which are rough, oxidised and full of defects. Our 52 barriers with HSE06's edges are a mean of 0.6 eV (28%) off, counting three that we couldn't calculate as wholly wrong, and their changes between electrodes 0.47 eV (94%), with 71% of signs right. In GaN the Fermi level always came out too near the valence band, by up to 1.2 eV. In our own tests, HSE06 in the whole stack differed from its edges alone by a mean of 0.15 eV, and by up to 0.7 (25%). An electrode twice as thick moved two stacks' barriers by up to 0.07 eV (3%), and Quantum ESPRESSO matched VASP's PBEsol barriers to a mean of 0.01 eV (under 1%). Faces of nearly the same energy can have very different barriers, and the search can miss a lower one. Between HfO₂, Hf₀.₅Zr₀.₅O₂ and ZrO₂ on one electrode, beyond the usual shift between those films, 30% of the barriers differed by over 0.25 eV (14% of their mean), and the worst by 2.5 eV, which can reverse the change on switching. So such a difference may come from the face that was found, and not from the film or electrode."], "members": [{"member": "AlN", "note": "Its cell has 58 Å², with an electrode strained by up to 3%.", "HSE06's edges on r²SCAN+rVV10's line-up": 3.71}, {"member": "Al₀.₆₇Sc₀.₃₃N", "note": "Its cell has 83 Å², with an electrode strained by up to 7%. It has doubts on a distorted electrode.", "HSE06's edges on r²SCAN+rVV10's line-up": 2.35}]}, {"quantity": "the electron barrier at the top electrode, with the polarisation pointing away from it, in eV", "methods_and_checks": ["Each is a shorted, periodic stack at 0 K, relaxed in r²SCAN+rVV10 in VASP from one domain, with interfaces that the learned potential PET-MAD proposed. The other methods are single points on that structure. The electrodes are strained onto the film, by amounts and in cells that can differ between members. An alloy is one ordered arrangement. A stack with an electrode of pure Fe, Co or Ni has collinear spin, and any other has no spin, even if it's magnetic. A barrier is the distance from the Fermi level to the film's band edge, extrapolated to its outermost cations along the straight line of the electrostatic potential at its middle's atoms, whose slope is the field. In a polar (001) fluorite that line is fitted with a tail from each face, which falls to 31% a plane, so its field is the one that the middle would have without the faces' distortions. These ideal interfaces miss our marks against measured ones, which are rough, oxidised and full of defects. Our 52 barriers with HSE06's edges are a mean of 0.6 eV (28%) off, counting three that we couldn't calculate as wholly wrong, and their changes between electrodes 0.47 eV (94%), with 71% of signs right. In GaN the Fermi level always came out too near the valence band, by up to 1.2 eV. In our own tests, HSE06 in the whole stack differed from its edges alone by a mean of 0.15 eV, and by up to 0.7 (25%). An electrode twice as thick moved two stacks' barriers by up to 0.07 eV (3%), and Quantum ESPRESSO matched VASP's PBEsol barriers to a mean of 0.01 eV (under 1%). Faces of nearly the same energy can have very different barriers, and the search can miss a lower one. Between HfO₂, Hf₀.₅Zr₀.₅O₂ and ZrO₂ on one electrode, beyond the usual shift between those films, 30% of the barriers differed by over 0.25 eV (14% of their mean), and the worst by 2.5 eV, which can reverse the change on switching. So such a difference may come from the face that was found, and not from the film or electrode."], "members": [{"member": "AlN", "note": "Its cell has 58 Å², with an electrode strained by up to 3%.", "r²SCAN+rVV10": 3.62, "PBEsol": 3.1, "LDA": 3.21, "RPBE": 3.17, "TASK": 4.55}, {"member": "Al₀.₆₇Sc₀.₃₃N", "note": "Its cell has 83 Å², with an electrode strained by up to 7%. It has doubts on a distorted electrode.", "r²SCAN+rVV10": 2.01, "PBEsol": 1.69, "LDA": 1.66, "RPBE": 1.79, "TASK": 2.51}], "agreement": {"margin": 0.05, "all methods": {"on_each_member's_sign": {"agree": 2, "disagree": 0}, "on_each_pair's_order": {"agree": 1, "disagree": 0}}, "PBEsol against r²SCAN+rVV10": {"on_each_member's_sign": {"agree": 2, "disagree": 0}, "on_each_pair's_order": {"agree": 1, "disagree": 0}, "mean_difference": -0.42, "mean_absolute_difference_as_percent_of_the_mean_size": 14.9, "mean_absolute_difference_in_changes_between_members_as_percent_of_their_mean_size": 12.4}, "LDA against r²SCAN+rVV10": {"on_each_member's_sign": {"agree": 2, "disagree": 0}, "on_each_pair's_order": {"agree": 1, "disagree": 0}, "mean_difference": -0.38, "mean_absolute_difference_as_percent_of_the_mean_size": 13.5, "mean_absolute_difference_in_changes_between_members_as_percent_of_their_mean_size": 3.7}, "RPBE against r²SCAN+rVV10": {"on_each_member's_sign": {"agree": 2, "disagree": 0}, "on_each_pair's_order": {"agree": 1, "disagree": 0}, "mean_difference": -0.335, "mean_absolute_difference_as_percent_of_the_mean_size": 11.9, "mean_absolute_difference_in_changes_between_members_as_percent_of_their_mean_size": 14.3}, "TASK against r²SCAN+rVV10": {"on_each_member's_sign": {"agree": 2, "disagree": 0}, "on_each_pair's_order": {"agree": 1, "disagree": 0}, "mean_difference": 0.715, "mean_absolute_difference_as_percent_of_the_mean_size": 25.4, "mean_absolute_difference_in_changes_between_members_as_percent_of_their_mean_size": 26.7}}}, {"quantity": "the upward polarisation in the film's middle, as a share of the bulk's at the same strain, after relaxing from the upward state", "methods_and_checks": ["Each is a shorted, periodic stack at 0 K, relaxed in r²SCAN+rVV10 in VASP from one domain, with interfaces that the learned potential PET-MAD proposed. The other methods are single points on that structure. The electrodes are strained onto the film, by amounts and in cells that can differ between members. An alloy is one ordered arrangement. A stack with an electrode of pure Fe, Co or Ni has collinear spin, and any other has no spin, even if it's magnetic. The barriers' changes on switching also miss our mark. Eight are a mean of 0.7 eV (130%) from measured ones, which is worse than guessing no change. SrRuO₃'s screening length on BaTiO₃ is 2.1 and 3.4 times two measured ones. An electrode twice as thick moved two stacks' changes by 0.05 eV (14 and 10%). Faces of nearly the same energy can have very different barriers, and the search can miss a lower one. Between HfO₂, Hf₀.₅Zr₀.₅O₂ and ZrO₂ on one electrode, beyond the usual shift between those films, 30% of the barriers differed by over 0.25 eV (14% of their mean), and the worst by 2.5 eV, which can reverse the change on switching. So such a difference may come from the face that was found, and not from the film or electrode."], "members": [{"member": "AlN", "note": "Its cell has 58 Å², with an electrode strained by up to 3%.", "r²SCAN+rVV10": 0.99}, {"member": "Al₀.₆₇Sc₀.₃₃N", "note": "Its cell has 83 Å², with an electrode strained by up to 7%. It has doubts on a distorted electrode.", "r²SCAN+rVV10": 0.96}]}, {"quantity": "the top electrode's electron barrier with the polarisation pointing away from it, less that with it pointing towards it, in eV", "methods_and_checks": ["Each is a shorted, periodic stack at 0 K, relaxed in r²SCAN+rVV10 in VASP from one domain, with interfaces that the learned potential PET-MAD proposed. The other methods are single points on that structure. The electrodes are strained onto the film, by amounts and in cells that can differ between members. An alloy is one ordered arrangement. A stack with an electrode of pure Fe, Co or Ni has collinear spin, and any other has no spin, even if it's magnetic. A barrier is the distance from the Fermi level to the film's band edge, extrapolated to its outermost cations along the straight line of the electrostatic potential at its middle's atoms, whose slope is the field. In a polar (001) fluorite that line is fitted with a tail from each face, which falls to 31% a plane, so its field is the one that the middle would have without the faces' distortions. A cubic electrode on a perovskite starts from one registry in both polarities, and otherwise each polarity has its own lowest interfaces. A change in their bonding can outweigh the imperfect screening, and reverse the sign. The barriers' changes on switching also miss our mark. Eight are a mean of 0.7 eV (130%) from measured ones, which is worse than guessing no change. SrRuO₃'s screening length on BaTiO₃ is 2.1 and 3.4 times two measured ones. An electrode twice as thick moved two stacks' changes by 0.05 eV (14 and 10%). Faces of nearly the same energy can have very different barriers, and the search can miss a lower one. Between HfO₂, Hf₀.₅Zr₀.₅O₂ and ZrO₂ on one electrode, beyond the usual shift between those films, 30% of the barriers differed by over 0.25 eV (14% of their mean), and the worst by 2.5 eV, which can reverse the change on switching. So such a difference may come from the face that was found, and not from the film or electrode."], "members": [{"member": "AlN", "note": "Its cell has 58 Å², with an electrode strained by up to 3%.", "r²SCAN+rVV10": 0.47, "PBEsol": 0.45, "LDA": 0.46, "RPBE": 0.45, "TASK": 0.53}, {"member": "Al₀.₆₇Sc₀.₃₃N", "note": "Its cell has 83 Å², with an electrode strained by up to 7%. It has doubts on a distorted electrode.", "r²SCAN+rVV10": 0.55, "PBEsol": 0.5, "LDA": 0.51, "RPBE": 0.51, "TASK": 0.63}], "agreement": {"margin": 0.05, "all methods": {"on_each_member's_sign": {"agree": 2, "disagree": 0}, "on_each_pair's_order": {"agree": 0, "disagree": 0, "too_close_to_tell": 1}}, "PBEsol against r²SCAN+rVV10": {"on_each_member's_sign": {"agree": 2, "disagree": 0}, "on_each_pair's_order": {"agree": 0, "disagree": 0, "too_close_to_tell": 1}, "mean_difference": -0.035, "mean_absolute_difference_as_percent_of_the_mean_size": 6.9, "mean_absolute_difference_in_changes_between_members_as_percent_of_their_mean_size": 37.5}, "LDA against r²SCAN+rVV10": {"on_each_member's_sign": {"agree": 2, "disagree": 0}, "on_each_pair's_order": {"agree": 0, "disagree": 0, "too_close_to_tell": 1}, "mean_difference": -0.025, "mean_absolute_difference_as_percent_of_the_mean_size": 4.9, "mean_absolute_difference_in_changes_between_members_as_percent_of_their_mean_size": 37.5}, "RPBE against r²SCAN+rVV10": {"on_each_member's_sign": {"agree": 2, "disagree": 0}, "on_each_pair's_order": {"agree": 1, "disagree": 0}, "mean_difference": -0.03, "mean_absolute_difference_as_percent_of_the_mean_size": 5.9, "mean_absolute_difference_in_changes_between_members_as_percent_of_their_mean_size": 25.0}, "TASK against r²SCAN+rVV10": {"on_each_member's_sign": {"agree": 2, "disagree": 0}, "on_each_pair's_order": {"agree": 1, "disagree": 0}, "mean_difference": 0.07, "mean_absolute_difference_as_percent_of_the_mean_size": 13.7, "mean_absolute_difference_in_changes_between_members_as_percent_of_their_mean_size": 25.0}}}, {"quantity": "the top electrode's effective screening length, in Å", "methods_and_checks": ["Each is a shorted, periodic stack at 0 K, relaxed in r²SCAN+rVV10 in VASP from one domain, with interfaces that the learned potential PET-MAD proposed. The other methods are single points on that structure. The electrodes are strained onto the film, by amounts and in cells that can differ between members. An alloy is one ordered arrangement. A stack with an electrode of pure Fe, Co or Ni has collinear spin, and any other has no spin, even if it's magnetic. A barrier is the distance from the Fermi level to the film's band edge, extrapolated to its outermost cations along the straight line of the electrostatic potential at its middle's atoms, whose slope is the field. In a polar (001) fluorite that line is fitted with a tail from each face, which falls to 31% a plane, so its field is the one that the middle would have without the faces' distortions. The effective screening length is ε₀ times the barrier's change on switching, over the displacement field's. A cubic electrode on a perovskite starts from one registry in both polarities, and otherwise each polarity has its own lowest interfaces. A change in their bonding can outweigh the imperfect screening, and reverse the sign. The barriers' changes on switching also miss our mark. Eight are a mean of 0.7 eV (130%) from measured ones, which is worse than guessing no change. SrRuO₃'s screening length on BaTiO₃ is 2.1 and 3.4 times two measured ones. An electrode twice as thick moved two stacks' changes by 0.05 eV (14 and 10%). Faces of nearly the same energy can have very different barriers, and the search can miss a lower one. Between HfO₂, Hf₀.₅Zr₀.₅O₂ and ZrO₂ on one electrode, beyond the usual shift between those films, 30% of the barriers differed by over 0.25 eV (14% of their mean), and the worst by 2.5 eV, which can reverse the change on switching. So such a difference may come from the face that was found, and not from the film or electrode."], "members": [{"member": "AlN", "note": "Its cell has 58 Å², with an electrode strained by up to 3%.", "r²SCAN+rVV10": 0.016}, {"member": "Al₀.₆₇Sc₀.₃₃N", "note": "Its cell has 83 Å², with an electrode strained by up to 7%. It has doubts on a distorted electrode.", "r²SCAN+rVV10": 0.024}]}, {"quantity": "the field along the polarisation, in MV/cm", "methods_and_checks": ["Each is a shorted, periodic stack at 0 K, relaxed in r²SCAN+rVV10 in VASP from one domain, with interfaces that the learned potential PET-MAD proposed. The other methods are single points on that structure. The electrodes are strained onto the film, by amounts and in cells that can differ between members. An alloy is one ordered arrangement. A stack with an electrode of pure Fe, Co or Ni has collinear spin, and any other has no spin, even if it's magnetic. A barrier is the distance from the Fermi level to the film's band edge, extrapolated to its outermost cations along the straight line of the electrostatic potential at its middle's atoms, whose slope is the field. In a polar (001) fluorite that line is fitted with a tail from each face, which falls to 31% a plane, so its field is the one that the middle would have without the faces' distortions. A cubic electrode on a perovskite starts from one registry in both polarities, and otherwise each polarity has its own lowest interfaces. A change in their bonding can outweigh the imperfect screening, and reverse the sign. The barriers' changes on switching also miss our mark. Eight are a mean of 0.7 eV (130%) from measured ones, which is worse than guessing no change. SrRuO₃'s screening length on BaTiO₃ is 2.1 and 3.4 times two measured ones. An electrode twice as thick moved two stacks' changes by 0.05 eV (14 and 10%). Faces of nearly the same energy can have very different barriers, and the search can miss a lower one. Between HfO₂, Hf₀.₅Zr₀.₅O₂ and ZrO₂ on one electrode, beyond the usual shift between those films, 30% of the barriers differed by over 0.25 eV (14% of their mean), and the worst by 2.5 eV, which can reverse the change on switching. So such a difference may come from the face that was found, and not from the film or electrode."], "members": [{"member": "AlN", "note": "Its cell has 58 Å², with an electrode strained by up to 3%.", "r²SCAN+rVV10": -2.67, "PBEsol": -2.57, "LDA": -2.65, "RPBE": -2.6, "TASK": -3.06}, {"member": "Al₀.₆₇Sc₀.₃₃N", "note": "Its cell has 83 Å², with an electrode strained by up to 7%. It has doubts on a distorted electrode.", "r²SCAN+rVV10": -3.16, "PBEsol": -2.89, "LDA": -2.93, "RPBE": -2.96, "TASK": -3.61}], "agreement": {"margin": 0.3, "all methods": {"on_each_member's_sign": {"agree": 2, "disagree": 0}, "on_each_pair's_order": {"agree": 0, "disagree": 0, "too_close_to_tell": 1}}, "PBEsol against r²SCAN+rVV10": {"on_each_member's_sign": {"agree": 2, "disagree": 0}, "on_each_pair's_order": {"agree": 1, "disagree": 0}, "mean_difference": 0.185, "mean_absolute_difference_as_percent_of_the_mean_size": 6.3, "mean_absolute_difference_in_changes_between_members_as_percent_of_their_mean_size": 34.7}, "LDA against r²SCAN+rVV10": {"on_each_member's_sign": {"agree": 2, "disagree": 0}, "on_each_pair's_order": {"agree": 0, "disagree": 0, "too_close_to_tell": 1}, "mean_difference": 0.125, "mean_absolute_difference_as_percent_of_the_mean_size": 4.3, "mean_absolute_difference_in_changes_between_members_as_percent_of_their_mean_size": 42.9}, "RPBE against r²SCAN+rVV10": {"on_each_member's_sign": {"agree": 2, "disagree": 0}, "on_each_pair's_order": {"agree": 1, "disagree": 0}, "mean_difference": 0.135, "mean_absolute_difference_as_percent_of_the_mean_size": 4.6, "mean_absolute_difference_in_changes_between_members_as_percent_of_their_mean_size": 26.5}, "TASK against r²SCAN+rVV10": {"on_each_member's_sign": {"agree": 2, "disagree": 0}, "on_each_pair's_order": {"agree": 1, "disagree": 0}, "mean_difference": -0.42, "mean_absolute_difference_as_percent_of_the_mean_size": 14.4, "mean_absolute_difference_in_changes_between_members_as_percent_of_their_mean_size": 12.2}}}]}